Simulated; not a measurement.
{"material": "amorphous Ti₈₅Ge₁₀Si₅ oxide", "family": "optical oxide films and glasses", "design": {"base": "Ti", "second": "Si", "second_percent": 5, "third": "Ge", "third_percent": 10, "fourth": null, "fourth_percent": 0}, "nominal_atomic_percent": {"Ge": 3.33, "O": 66.67, "Si": 1.67, "Ti": 28.33}, "method": "One cell of this glass, which learned potentials quenched from the melt and DFT then relaxed. One cell's values scatter about the glass's. Springs kept the hot anions from pairing. So fast a quench leaves more disorder than a real glass has, and the composition may really crystallise or unmix. VASP then calculated the cells in r²SCAN+rVV10 at one k-point, without spin. A cell counts as relaxed if no force is over 0.15 eV/Å. A learned potential proposes how the ions follow a strain or a field, and directions in which it slides are pinned. That can leave one cell's modulus a fifth too high. The moduli are Voigt's averages, an upper bound. Neighbours are counted within 1.32 times the cation's usual distance to its three nearest anions, and their means are over the cations. The mean bond length averages each kind of bond's median. The formation energy is from the elements' crystals and molecules, whose runs had their own cutoff and k-meshes, with no correction. The electrons' responses are plain r²SCAN's. The spectrum is of independent electrons on a finer mesh, with the empty bands raised by HSE06's shift. Tauc's line is fitted where α is 30,000 to 200,000 per cm, and no gap is given where it ends well below the cells' lowest transitions. The index is at 633 nm, from ε∞ in a finite field, with that spectrum's dispersion.", "check_against_measurements": {"summary": "Against measurements on dense films and bulk glasses of oxides and oxynitrides, this method's mean error, and its root-mean-square error in a change, were: density 1% low and 5% (45 cases); Young's modulus 18% low and 21% (29 cases); index 1% high and 3% (34 cases); dielectric constant κ 3% low and 37% (76 cases); Tauc gap 13% low and 23% (31 cases, and 1 with no value). Over amorphous materials of all sorts, they were 1% high and 2% for 50 bond lengths, and 1% high and 13% for 53 coordination numbers. No formation energy or thermal conductivity was compared.", "properties": {"density": {"bar": "met", "least_change_taken_as_resolved": "12%"}, "Young's modulus": {"bar": "missed, with an error in a change of 21% (23% among films), against a bar of 11% and 64% for predicting no change", "least_change_taken_as_resolved": "26%"}, "refractive index": {"bar": "missed, with an error in a change of 4.1% among films, against a bar of 3.5% and 19% for predicting no change", "least_change_taken_as_resolved": "7%"}, "dielectric constant κ": {"bar": "missed, with an error in a change of 37% (45% among films), against a bar of 15% and 90% for predicting no change", "least_change_taken_as_resolved": "57%"}, "Tauc gap": {"bar": "missed, with an error in a change of 23%, against a bar of 9% and 39% for predicting no change", "least_change_taken_as_resolved": "26%"}, "mean bond length": {"bar": "missed, with an error in a change of 2.7% among films, against a bar of 2% and 22% for predicting no change", "least_change_taken_as_resolved": "4%"}, "mean coordination number": {"bar": "missed, with an error in a change of 13% (15% among films), against a bar of 10% and 69% for predicting no change", "least_change_taken_as_resolved": "17%"}}}, "atoms_in_the_cell": {"Ge": 3, "O": 66, "Si": 2, "Ti": 28}, "density_g_per_cm3": 3.849, "youngs_modulus_gpa": 121.184, "mean_coordination": 5.455, "mean_bond_length_angstrom": 1.913, "formation_energy_ev_per_atom": -3.122, "static_dielectric_constant": 26.326, "refractive_index": 2.308, "tauc_gap_ev": 4.127, "bulk_modulus_gpa": 97.163, "shear_modulus_gpa": 46.893, "electronic_dielectric_constant": 5.022, "hse06_gap_between_levels_at_gamma_ev": 3.971, "failures": [], "structure_from_the_learned_potential": {"cubic_cell_side_angstrom": 10.481, "positions_angstrom": {"Ge": [[1.197, 4.545, 8.9], [6.781, 4.966, 8.584], [5.141, 0.359, 4.275]], "O": [[5.599, 2.611, 6.784], [9.951, 1.383, 1.059], [1.953, 8.588, 4.253], [9.487, 6.974, 0.765], [5.886, 0.113, 10.453], [7.444, 6.552, 2.873], [8.715, 9.063, 2.507], [9.938, 9.871, 6.817], [8.115, 9.09, 5.195], [3.579, 9.245, 0.703], [9.48, 6.106, 7.456], [3.909, 7.417, 7.044], [1.702, 4.658, 1.746], [5.047, 1.981, 3.516], [8.653, 4.046, 5.525], [2.194, 5.653, 4.323], [5.613, 2.547, 1.02], [7.805, 5.916, 9.596], [1.966, 9.395, 7.104], [3.537, 0.11, 3.235], [7.454, 1.113, 2.089], [10.254, 3.475, 8.456], [4.005, 10.404, 8.321], [6.163, 9.37, 7.014], [4.374, 2.046, 9.236], [8.129, 6.291, 5.116], [0.004, 7.68, 5.361], [7.59, 0.352, 8.379], [10.092, 0.908, 8.941], [1.179, 9.758, 1.822], [8.132, 8.156, 7.868], [0.553, 5.885, 9.799], [1.569, 7.086, 2.162], [3.88, 3.752, 1.946], [4.039, 4.965, 6.089], [4.25, 0.225, 5.82], [5.045, 5.46, 3.003], [9.992, 5.782, 3.182], [7.751, 3.682, 7.827], [6.118, 7.854, 1.37], [1.887, 0.177, 9.748], [1.332, 1.845, 2.693], [6.612, 3.827, 4.429], [0.087, 8.45, 9.161], [0.539, 3.476, 5.503], [5.441, 7.107, 5.076], [1.371, 5.028, 7.209], [5.395, 4.496, 9.545], [8.006, 8.602, 10.239], [6.048, 9.518, 3.565], [9.735, 4.114, 0.747], [2.808, 3.022, 4.347], [7.796, 2.158, 10.276], [5.288, 8.181, 9.267], [9.424, 3.208, 3.284], [6.187, 5.93, 7.263], [9.395, 0.777, 4.11], [8.656, 1.721, 6.671], [2.513, 3.819, 9.702], [2.789, 2.66, 6.979], [3.741, 6.1, 0.542], [7.419, 4.109, 2.109], [6.882, 0.941, 5.135], [3.06, 1.544, 0.923], [1.232, 0.729, 5.157], [3.952, 7.611, 2.617]], "Si": [[6.654, 1.353, 0.672], [4.883, 6.296, 6.379]], "Ti": [[8.008, 10.379, 6.539], [7.181, 2.815, 5.92], [6.864, 9.162, 8.971], [0.963, 6.843, 3.915], [3.778, 0.343, 10.152], [5.762, 3.687, 2.756], [8.36, 4.904, 3.774], [8.798, 7.492, 6.121], [8.893, 2.791, 1.581], [4.391, 9.168, 7.053], [3.203, 2.152, 2.842], [0.311, 2.028, 4.273], [7.977, 10.322, 3.548], [4.598, 7.723, 0.425], [5.715, 7.211, 3.307], [0.239, 5.553, 1.265], [2.453, 4.123, 5.777], [9.884, 4.379, 6.849], [9.235, 7.1, 9.251], [3.151, 5.698, 2.253], [8.044, 7.754, 1.506], [4.186, 3.484, 10.391], [0.941, 9.502, 5.643], [8.739, 1.943, 8.624], [2.673, 9.057, 2.606], [1.141, 0.836, 0.99], [0.658, 9.911, 8.44], [4.174, 1.69, 7.348]]}}, "structure_relaxed_by_dft": {"cubic_cell_side_angstrom": 10.483, "positions_angstrom": {"Ge": [[1.206, 4.555, 8.881], [6.764, 4.945, 8.615], [5.144, 0.372, 4.251]], "O": [[5.568, 2.593, 6.738], [9.92, 1.353, 1.086], [1.935, 8.624, 4.257], [9.5, 6.949, 0.784], [5.915, 0.091, 10.41], [7.45, 6.52, 2.886], [8.724, 9.036, 2.525], [9.926, 9.879, 6.835], [8.1, 9.101, 5.218], [3.599, 9.26, 0.727], [9.514, 6.132, 7.461], [3.919, 7.417, 7.081], [1.703, 4.665, 1.834], [5.04, 1.995, 3.5], [8.668, 4.044, 5.56], [2.213, 5.701, 4.34], [5.601, 2.509, 0.999], [7.832, 5.873, 9.611], [1.936, 9.423, 7.104], [3.527, 0.125, 3.223], [7.436, 1.081, 2.092], [10.245, 3.519, 8.414], [3.998, 10.372, 8.306], [6.155, 9.396, 7.049], [4.354, 2.016, 9.215], [8.154, 6.282, 5.128], [10.466, 7.72, 5.348], [7.65, 0.342, 8.392], [10.153, 0.974, 8.944], [1.177, 9.777, 1.801], [8.122, 8.141, 7.88], [0.571, 5.897, 9.798], [1.575, 7.118, 2.178], [3.894, 3.762, 1.917], [4.077, 4.972, 6.069], [4.242, 0.219, 5.799], [5.052, 5.448, 3.051], [10.014, 5.772, 3.192], [7.674, 3.62, 7.859], [6.122, 7.819, 1.406], [1.895, 0.155, 9.752], [1.323, 1.839, 2.689], [6.656, 3.811, 4.402], [0.053, 8.467, 9.176], [0.568, 3.52, 5.461], [5.459, 7.151, 5.113], [1.426, 5.058, 7.196], [5.357, 4.491, 9.561], [8.004, 8.549, 10.25], [6.06, 9.521, 3.557], [9.804, 4.089, 0.743], [2.823, 3.071, 4.301], [7.821, 2.141, 10.292], [5.32, 8.147, 9.309], [9.407, 3.21, 3.287], [6.203, 5.925, 7.282], [9.387, 0.774, 4.118], [8.649, 1.717, 6.663], [2.475, 3.789, 9.728], [2.78, 2.668, 6.955], [3.713, 6.122, 0.582], [7.418, 4.097, 2.067], [6.868, 0.945, 5.123], [3.045, 1.56, 0.904], [1.222, 0.769, 5.164], [3.958, 7.622, 2.672]], "Si": [[6.66, 1.326, 0.663], [4.902, 6.306, 6.399]], "Ti": [[7.977, 10.392, 6.539], [7.179, 2.816, 5.924], [6.862, 9.16, 8.994], [0.957, 6.866, 3.921], [3.748, 0.33, 10.121], [5.771, 3.672, 2.734], [8.376, 4.906, 3.782], [8.792, 7.508, 6.139], [8.898, 2.812, 1.562], [4.378, 9.174, 7.012], [3.189, 2.145, 2.813], [0.291, 2.05, 4.262], [7.975, 10.313, 3.537], [4.599, 7.728, 0.444], [5.721, 7.198, 3.329], [0.278, 5.561, 1.247], [2.482, 4.143, 5.745], [9.946, 4.427, 6.809], [9.24, 7.091, 9.258], [3.172, 5.694, 2.295], [8.054, 7.728, 1.516], [4.161, 3.448, 10.398], [0.919, 9.542, 5.637], [8.736, 1.949, 8.614], [2.653, 9.055, 2.596], [1.113, 0.85, 0.969], [0.628, 9.924, 8.437], [4.153, 1.679, 7.326]]}}, "run_times": ["melt and quench on the learned potential PET-MAD-S 1.6 (with VASP's single points, to correct its pressure), 6 runs (99 to 102 atoms): 9,361 to 9,831 s each on 4 vCPUs (AMD EPYC).", "r²SCAN+rVV10 relaxation in VASP, 6 runs (99 to 102 atoms): 711 to 10,071 s each on 16 vCPUs (AMD EPYC, Intel Xeon).", "r²SCAN response to a field in VASP, 4 runs (99 atoms): 983 to 4,799 s each on 16 vCPUs (AMD EPYC, Intel Xeon).", "r²SCAN+rVV10 force constants in VASP, 4 runs (99 atoms): 1,344 to 2,490 s each on 16 vCPUs (AMD EPYC, Intel Xeon).", "r²SCAN+rVV10 elastic constants in VASP, 6 runs (99 to 102 atoms): 1,773 to 4,278 s each on 16 vCPUs (AMD EPYC, Intel Xeon).", "HSE06 levels in VASP, 4 runs (99 atoms): 169 to 359 s each on 16 vCPUs (AMD EPYC, Intel Xeon).", "r²SCAN optical spectrum in VASP, 4 runs (99 atoms): 633 to 1,227 s each on 16 vCPUs (AMD EPYC, Intel Xeon)."]}